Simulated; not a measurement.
{"formula": "Mg2Cu2Zn", "space_group": "C2/c", "property": "relaxed structure and formation energy", "method": {"name": "r²SCAN", "program": "dft", "known_error": "On alloys and other crystals with few anions or none in our tests, it missed measured formation enthalpies by 0.05 eV per atom and volumes by 1.5% on average. Its competing phases and elements may have used any of our builds. Put on one zero, their energies agreed within 0.13 meV per atom in nine of ten, but about one magnetic run in fifty ended in another state."}, "notes": ["A learned potential took the relaxation's first steps, and DFT finished it. No distortion of lower symmetry was looked for, except any that an order of spins or orbitals brings, so the crystal may be unstable against one.", "The hull is built from a list of measured and predicted phases of these elements, in the same method. Most of those were relaxed by a learned potential and then loosely by DFT, which in a few left the potential's cell as it was.", "In our tests the cohesive energies of 22 transition metals missed by 0.4 eV per atom on average, and a compound carries its elements' errors in proportion.", "The states at the Fermi level are averaged over about 0.1 eV.", "The formation energy is relative to hcp Mg, fcc Cu and hcp Zn.", "Our list of phases has no other structure of this formula, so none was compared."], "values": {"formation_energy_eV_per_atom": -0.113, "energy_above_hull_meV_per_atom": 59, "cohesive_energy_eV_per_atom": 2.65, "band_gap_eV": 0.0, "states_at_fermi_level_per_eV_per_atom": 0.29, "unenhanced_sommerfeld_coefficient_mJ_per_K2_per_mol_of_atoms": 0.67, "density_g_per_cm3": 5.11, "volume_Å3_per_atom": 15.68, "magnetic_order": "none", "dimensions_of_bonding": 3, "is_polar": false, "nearest_neighbours_Å": {"Cu–Zn": 2.41, "Mg–Cu": 2.72}, "neighbours": {"Mg": "6 Cu at 2.72 to 2.79 Å, 4 Zn (1 at 2.87, 2 at 2.98 and 1 at 3.28 Å) and 5 Mg at 3.21 to 3.40 Å", "Cu": "2 Zn at 2.41 and 2.44 Å, 2 Cu at 2.42 and 2.71 Å and 6 Mg at 2.72 to 2.79 Å", "Zn": "4 Cu (2 at 2.41 and 2 at 2.44 Å) and 6 Mg (2 at 2.87 and 4 at 2.98 Å)"}, "lowest_mixture_of_other_formulas": [{"formula": "Mg2Cu3Zn", "space_group": "P6_3/mmc", "share_of_atoms": 0.4, "formation_energy_eV_per_atom": -0.173, "structure_is_from": "Alexandria"}, {"formula": "MgCuZn", "space_group": "Imma", "share_of_atoms": 0.4, "formation_energy_eV_per_atom": -0.208, "structure_is_from": "the Materials Project"}, {"formula": "Mg2Cu", "space_group": "Fddd", "share_of_atoms": 0.2, "formation_energy_eV_per_atom": -0.095, "structure_is_from": "the Materials Project"}], "energy_above_that_mixture_meV_per_atom": 59}, "structure": {"cell": {"a": 8.869, "b": 5.123, "c": 7.134, "beta": 104.65}, "sites": [["Mg", "8f", 0.1542, 0.1349, 0.1487], ["Cu", "8f", 0.129, 0.364, 0.4918], ["Zn", "4e", 0, 0.6834, 0.25]], "relaxed_in": "r²SCAN", "before_relaxation": {"source": "a calculated one from the Alexandria database", "space_group": "C2/c", "cell": {"a": 8.962, "b": 5.233, "c": 7.137, "beta": 105.29}, "sites": [["Mg", "8f", 0.1546, 0.1329, 0.1475], ["Cu", "8f", 0.1278, 0.3654, 0.4895], ["Zn", "4e", 0, 0.6948, 0.25]]}}, "notes_on_the_results": {"notes": ["No lower state came from starting with parallel spins."]}, "run_times": {"relaxation_and_ground_state": ["The learned potential PET-MAD, first guess at the structure, which DFT may not use (10 atoms): 16 s on 4 vCPUs (Intel Xeon).", "r²SCAN single point, 2 runs (10 atoms): 12 s (200 k-points, light settings) and 17 s (72 k-points, spin-polarised) on 4 vCPUs (AMD EPYC).", "r²SCAN single point, 3 runs (10 atoms): from 8 s (200 k-points, spin-polarised, light settings) to 12 s (576 k-points) on 16 vCPUs (AMD EPYC), summing to 28 s.", "r²SCAN relaxation, 2 runs (10 atoms, 5 steps): 11 s (240 k-points) and 15 s (576 k-points) on 16 vCPUs (AMD EPYC).", "r²SCAN single point with band energies (10 atoms, 300 k-points, bands at 369 k-points): 15 s on 16 vCPUs (AMD EPYC).", "Together these used 21 vCPU-minutes."]}}